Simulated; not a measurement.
{"material": "amorphous SiO₂/largely crystalline HfO₂ with an oxide layer of 75% Mg and 25% Sc", "family": "dipole layers between amorphous silica and largely crystalline hafnia", "design": {"dopant": "Mg", "codopant": "Sc", "share": 25}, "added_cations_1e14_per_cm2": {"Mg": 5.44, "Sc": 1.81}, "method": "Learned potentials made this structure. NEP89 quenched the two films, and PET-MAD relaxed them, and then, with every mass set to 25 u, melted the middle of the stack at 5000 K, held it at 3200 K for 4.5 ps, cooled it to 1400 K in 9 ps and then to 100 K, and relaxed it. r²SCAN at 500 eV (PAW, Γ point, dipole correction) then relaxed it for up to 12 steps, towards 0.12 eV/Å. Atoms tagged 0 stayed where the potentials put them, and those tagged 2 moved as one body. The undoped stacks' and crystalline oxides' values were calculated beforehand in the DFT code, with the same PAW files. A threshold shift is the vacuum step of a blank, which is the same stack with a layer of HfO₂, less this stack's.", "check_against_measurements": "This method missed its check: for six elements, differences between mean shifts were 0.32 V off, where 0.25 was allowed and predicting no change gives 0.44. That supports a large change's direction, and not its size. The other quantities are unchecked. Measured with Sc alone, in other stacks: −0.05 V for a whole film of its oxide, with fixed charge taken out (Adachi et al., ECS Transactions 11(4), 157, 2007).", "limits": "There is no silicon channel, gate metal or fixed charge, and the layer was put at the interface by hand. The potentials have no explicit long-range electrostatics. PET-MAD's energies favour large dipoles more than r²SCAN's do, so it probably exaggerates differences between layers. The slab's free faces can set its gap. The melt's height is fixed by an assumed volume for each oxide, which the added thickness mostly repeats.", "note": "This is one small glass. Its step scatters from glass to glass by 0.6 to 1.2 V, depending on the layer, so only the mean of many is a prediction. A state's shares are as the DFT code divides it among the atoms, and another division would give other shares.", "zero_of_the_shifts": "The blank only adds HfO₂ to HfO₂, which should shift nothing, yet its vacuum step lies 0.26 ± 0.05 V from that of the stack with no layer, for an unknown cause. So the zero of these shifts is unsure by about that much, and those from the blank were mostly more negative than the measured ones.", "threshold_shift_of_all_cells_V": {"mean": -0.385, "standard_error": 0.079, "cells": 128, "mean_from_the_stack_with_no_layer": -0.121}, "r2SCAN": {"vacuum_step_hafnia_less_silica_eV": -0.931, "slab_gap_eV": 4.511, "highest_filled_state_shares": {"O": 0.95, "Si": 0.0, "Hf": 0.04, "Mg": 0.0, "Sc": 0.0}, "lowest_empty_state_shares": {"O": 0.4, "Si": 0.04, "Hf": 0.1, "Mg": 0.05, "Sc": 0.41}, "threshold_shift_V": -0.613, "largest_force_left_eV_per_angstrom": 0.11, "dopants": {"Mg": {"effective_coordination_number": 4.2, "oxygen_bond_angstrom": 1.982, "share_of_its_oxygens_on_Si": 0.3, "share_of_its_oxygens_on_Hf": 0.7}, "Sc": {"effective_coordination_number": 5.27, "oxygen_bond_angstrom": 2.097, "share_of_its_oxygens_on_Si": 0.9, "share_of_its_oxygens_on_Hf": 0.3}}, "Si_O_Si_bridges": 42, "oxygens_on_one_Si": 12, "O_O_bonds": 0}, "structure_from_the_learned_potentials": {"cell_angstrom": [10.5, 10.5, 28.0], "elements": "O Si Si Si O O O Si O O O O O O O Si O O Si Si O O Si O O Si O O Si O Si O Si O Si O O O Si O O O O O Si Si O O O Si O O O O Si O O Si O O O O O Si O Si O Si Si Si O O O O O Hf O Hf O O Hf Hf Hf Hf Hf O O O Hf O O O O Hf O Hf O O O O O O O O O O O O O Hf O Hf Hf O Hf Hf O O O O Hf Hf O O O Hf O O Hf O Hf Hf Hf O O O Hf O O O O Hf O O O Mg O Sc O Mg O O Mg O O O Mg Sc Mg O Mg", "tags": "11101010011010101100010010001110100001111110111101101010100001010011101011112111111121212122222122121222122212212221111121112221112222112212212111111111111111111", "positions_angstrom": [[0.187, 8.472, 13.114], [6.134, 9.505, 10.128], [0.92, 7.731, 11.912], [6.634, 8.382, 7.265], [6.525, 2.447, 12.723], [3.826, 2.789, 8.58], [6.795, 8.573, 11.315], [9.465, 2.589, 8.033], [0.504, 2.255, 7.569], [8.735, 10.094, 14.129], [10.364, 7.73, 10.674], [0.215, 10.23, 7.527], [4.513, 9.203, 10.086], [9.564, 5.928, 5.846], [6.448, 0.565, 10.469], [0.152, 10.073, 5.891], [0.248, 2.876, 11.258], [8.089, 3.829, 10.917], [8.408, 1.641, 5.596], [4.251, 2.934, 7.041], [5.741, 6.997, 7.267], [4.868, 0.474, 12.41], [5.97, 5.375, 7.188], [7.142, 5.053, 6.124], [6.323, 5.527, 11.159], [5.689, 0.572, 5.858], [8.088, 7.968, 6.722], [10.138, 7.206, 8.156], [1.266, 1.596, 11.148], [1.594, 6.246, 11.984], [7.285, 5.041, 10.006], [8.391, 1.663, 7.231], [3.699, 3.073, 10.15], [6.766, 9.087, 8.708], [2.854, 0.858, 5.904], [1.548, 0.157, 5.232], [4.211, 0.313, 5.188], [1.11, 0.775, 9.743], [10.032, 6.557, 9.58], [5.004, 7.897, 19.376], [5.154, 2.794, 10.739], [4.759, 6.007, 15.817], [3.145, 4.544, 10.461], [4.683, 4.481, 6.741], [6.034, 7.802, 12.541], [5.066, 10.305, 13.906], [5.881, 0.818, 14.825], [9.135, 2.088, 9.501], [3.076, 2.492, 5.979], [9.154, 2.561, 11.04], [0.731, 5.45, 9.694], [6.43, 4.784, 8.624], [8.525, 6.047, 9.74], [9.149, 4.119, 7.637], [3.601, 8.135, 10.884], [2.651, 0.53, 7.514], [2.946, 7.024, 9.898], [9.586, 7.378, 6.623], [9.504, 0.503, 5.198], [8.792, 3.213, 5.198], [6.974, 1.133, 5.008], [2.783, 2.104, 11.057], [6.045, 9.573, 6.353], [5.763, 1.568, 11.59], [5.433, 1.809, 6.895], [8.686, 4.574, 6.143], [0.961, 0.596, 12.351], [8.395, 3.925, 15.159], [2.113, 5.742, 10.496], [1.196, 0.878, 8.148], [8.746, 1.35, 12.023], [10.424, 8.464, 5.726], [10.434, 7.923, 17.243], [0.26, 5.486, 18.127], [1.586, 2.907, 19.227], [8.97, 6.378, 17.571], [10.194, 1.259, 21.177], [3.364, 3.945, 18.835], [6.821, 5.807, 17.368], [1.446, 7.996, 19.427], [6.553, 6.879, 15.476], [10.164, 3.782, 18.862], [10.077, 9.281, 18.82], [6.63, 9.255, 18.755], [6.694, 5.038, 22.566], [3.174, 0.47, 17.298], [4.946, 8.99, 22.93], [4.921, 2.554, 19.363], [4.946, 7.622, 21.46], [8.532, 5.106, 19.152], [3.19, 3.787, 20.98], [6.694, 6.506, 21.171], [10.198, 3.787, 20.983], [10.194, 5.036, 22.568], [3.192, 1.258, 21.174], [8.365, 1.406, 17.587], [4.941, 3.74, 22.93], [1.447, 8.986, 22.932], [6.825, 4.528, 14.937], [10.193, 6.506, 21.175], [3.123, 8.181, 17.38], [1.446, 3.74, 22.942], [1.443, 0.929, 22.992], [8.444, 0.933, 22.991], [3.603, 9.874, 14.334], [8.441, 6.184, 22.989], [6.701, 3.785, 20.982], [4.945, 0.931, 22.984], [5.042, 5.137, 19.106], [4.945, 2.372, 21.459], [6.702, 9.035, 20.977], [9.817, 9.011, 15.451], [1.444, 7.621, 21.457], [1.443, 6.183, 22.99], [8.445, 7.623, 21.458], [3.009, 9.464, 18.961], [6.655, 0.284, 17.349], [2.259, 8.734, 11.663], [3.869, 3.079, 17.047], [1.228, 10.465, 18.895], [10.194, 10.283, 22.563], [4.996, 1.391, 17.693], [10.235, 2.305, 17.509], [6.016, 8.208, 16.956], [3.196, 6.507, 21.175], [6.697, 10.286, 22.562], [10.196, 9.036, 20.976], [8.372, 2.312, 15.537], [6.804, 4.181, 18.903], [8.396, 7.859, 19.064], [1.444, 2.374, 21.466], [8.446, 2.376, 21.464], [3.193, 10.283, 22.561], [8.449, 3.741, 22.941], [8.354, 2.62, 19.289], [1.154, 9.633, 15.241], [3.193, 5.035, 22.566], [6.698, 1.257, 21.172], [2.932, 5.613, 17.912], [4.946, 6.183, 22.992], [8.448, 8.99, 22.933], [4.674, 6.7, 17.775], [3.194, 9.035, 20.975], [4.894, 10.386, 19.102], [8.495, 7.374, 15.715], [5.332, 4.1, 16.121], [8.822, 4.019, 13.597], [7.706, 1.287, 13.997], [4.512, 7.493, 12.058], [2.87, 9.524, 16.027], [8.398, 10.437, 19.149], [5.928, 8.877, 13.801], [1.538, 6.902, 17.833], [6.742, 6.619, 13.381], [9.469, 10.267, 16.931], [9.116, 4.714, 16.329], [9.704, 10.192, 12.46], [7.05, 4.529, 12.787], [1.473, 1.481, 17.719], [6.56, 2.899, 17.339], [1.903, 9.832, 13.436]]}, "structure_after_r2SCAN": {"cell_angstrom": [10.5, 10.5, 28.0], "elements": "O Si Si Si O O O Si O O O O O O O Si O O Si Si O O Si O O Si O O Si O Si O Si O Si O O O Si O O O O O Si Si O O O Si O O O O Si O O Si O O O O O Si O Si O Si Si Si O O O O O Hf O Hf O O Hf Hf Hf Hf Hf O O O Hf O O O O Hf O Hf O O O O O O O O O O O O O Hf O Hf Hf O Hf Hf O O O O Hf Hf O O O Hf O O Hf O Hf Hf Hf O O O Hf O O O O Hf O O O Mg O Sc O Mg O O Mg O O O Mg Sc Mg O Mg", "tags": "11101010011010101100010010001110100001111110111101101010100001010011101011112111111121212122222122121222122212212221111121112221112222112212212111111111111111111", "positions_angstrom": [[0.24, 8.58, 13.121], [6.17, 9.536, 10.147], [0.939, 7.808, 11.925], [6.634, 8.382, 7.265], [6.556, 2.554, 12.713], [3.826, 2.789, 8.58], [6.815, 8.654, 11.388], [9.465, 2.589, 8.033], [0.504, 2.255, 7.569], [8.88, 10.426, 14.298], [10.388, 7.763, 10.681], [0.215, 10.23, 7.527], [4.554, 9.216, 10.119], [9.564, 5.928, 5.846], [6.486, 0.604, 10.457], [0.152, 10.073, 5.891], [0.295, 2.896, 11.239], [8.147, 3.887, 10.938], [8.408, 1.641, 5.596], [4.251, 2.934, 7.041], [5.741, 6.997, 7.267], [4.985, 0.51, 12.45], [5.97, 5.375, 7.188], [7.142, 5.053, 6.124], [6.34, 5.544, 11.192], [5.689, 0.572, 5.858], [8.088, 7.968, 6.722], [10.138, 7.206, 8.156], [1.303, 1.601, 11.151], [1.602, 6.306, 12.017], [7.295, 5.058, 10.024], [8.391, 1.663, 7.231], [3.72, 3.076, 10.156], [6.766, 9.087, 8.708], [2.854, 0.858, 5.904], [1.548, 0.157, 5.232], [4.211, 0.313, 5.188], [1.11, 0.781, 9.744], [10.039, 6.588, 9.599], [5.012, 8.302, 19.605], [5.184, 2.81, 10.725], [4.778, 6.408, 16.014], [3.122, 4.528, 10.499], [4.683, 4.481, 6.741], [6.064, 7.894, 12.626], [5.172, 10.457, 13.989], [6.105, 0.922, 14.826], [9.14, 2.111, 9.505], [3.076, 2.492, 5.979], [9.191, 2.61, 11.033], [0.745, 5.489, 9.724], [6.43, 4.784, 8.624], [8.523, 6.082, 9.74], [9.149, 4.119, 7.637], [3.646, 8.157, 10.933], [2.651, 0.53, 7.514], [3.015, 7.018, 9.962], [9.586, 7.378, 6.623], [9.504, 0.503, 5.198], [8.792, 3.213, 5.198], [6.974, 1.133, 5.008], [2.829, 2.075, 11.047], [6.045, 9.573, 6.353], [5.836, 1.617, 11.598], [5.433, 1.809, 6.895], [8.686, 4.574, 6.143], [1.034, 0.644, 12.395], [8.304, 4.142, 15.348], [2.124, 5.763, 10.544], [1.196, 0.878, 8.148], [8.785, 1.431, 12.047], [10.424, 8.464, 5.726], [10.401, 8.288, 17.497], [0.243, 5.822, 18.232], [1.594, 3.323, 19.481], [8.942, 6.722, 17.717], [10.196, 1.683, 21.433], [3.372, 4.374, 19.092], [6.814, 6.173, 17.524], [1.445, 8.377, 19.663], [6.526, 7.306, 15.609], [10.167, 4.182, 19.122], [10.074, 9.65, 19.071], [6.63, 9.644, 18.99], [6.696, 5.462, 22.822], [3.162, 0.869, 17.51], [4.948, 9.414, 23.186], [4.929, 2.984, 19.633], [4.948, 8.046, 21.716], [8.538, 5.504, 19.333], [3.192, 4.212, 21.236], [6.696, 6.93, 21.427], [10.2, 4.212, 21.239], [10.196, 5.461, 22.825], [3.194, 1.683, 21.431], [8.364, 1.794, 17.834], [4.943, 4.165, 23.186], [1.449, 9.411, 23.188], [6.745, 4.683, 15.041], [10.195, 6.931, 21.432], [3.132, 8.59, 17.603], [1.448, 4.164, 23.198], [1.445, 1.354, 23.248], [8.446, 1.357, 23.247], [3.678, 10.163, 14.474], [8.442, 6.609, 23.245], [6.703, 4.21, 21.239], [4.947, 1.355, 23.24], [5.059, 5.559, 19.326], [4.947, 2.796, 21.715], [6.704, 9.459, 21.233], [9.828, 9.388, 15.731], [1.445, 8.046, 21.713], [1.445, 6.607, 23.246], [8.447, 8.048, 21.714], [3.002, 9.847, 19.195], [6.629, 0.686, 17.599], [2.307, 8.779, 11.682], [3.869, 3.488, 17.323], [1.224, 10.856, 19.144], [10.196, 10.708, 22.819], [4.979, 1.793, 17.986], [10.222, 2.725, 17.764], [6.017, 8.602, 17.146], [3.198, 6.932, 21.431], [6.698, 10.711, 22.818], [10.198, 9.46, 21.232], [8.322, 2.558, 15.819], [6.798, 4.578, 19.147], [8.375, 8.248, 19.275], [1.445, 2.798, 21.722], [8.448, 2.8, 21.72], [3.195, 10.707, 22.818], [8.451, 4.166, 23.197], [8.351, 3.021, 19.542], [1.206, 9.744, 15.347], [3.195, 5.46, 22.823], [6.7, 1.682, 21.428], [2.938, 6.031, 18.168], [4.948, 6.608, 23.248], [8.45, 9.414, 23.189], [4.688, 7.111, 17.986], [3.195, 9.459, 21.231], [4.87, 10.792, 19.362], [8.466, 7.791, 15.893], [5.327, 4.503, 16.361], [8.714, 3.946, 13.765], [7.863, 1.637, 14.078], [4.55, 7.561, 12.141], [2.91, 9.92, 16.201], [8.4, 10.82, 19.379], [5.92, 8.941, 13.931], [1.523, 7.283, 18.048], [6.792, 6.738, 13.478], [9.549, 10.682, 17.178], [9.036, 5.108, 16.368], [9.762, 10.3, 12.595], [7.014, 4.63, 12.885], [1.465, 1.893, 17.992], [6.544, 3.297, 17.597], [1.964, 9.871, 13.528]]}, "run_times": ["melt and quench of 2 cells with the learned potential PET-MAD, 64 runs (161 atoms): 1,972 to 5,791 s each on 4 vCPUs (AMD EPYC, Intel Xeon).", "r²SCAN relaxation, 128 runs (161 atoms): 85 to 767 s each on 16 vCPUs (AMD EPYC, Intel Xeon).", "HSE06 single point, 4 runs (161 atoms): 411 to 1,130 s each on 16 vCPUs (AMD EPYC, Intel Xeon)."]}